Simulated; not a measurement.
{"material": "amorphous Si₆₅Al₃₀Ca₅ oxynitride with 52% N", "nominal_atomic_percent": {"Al": 12.35, "Ca": 2.06, "N": 30.59, "O": 28.24, "Si": 26.76}, "how_its_cells_were_made": "The learned potential PET-MAD-S 1.6 cooled 6 melts of about 99 atoms (starting temperature 3900 to 4400 K) at 86 to 97 K/ps, with its pressure corrected to DFT's, to 45% of their starting temperature, and then to 300 K in a few ps. VASP, in r²SCAN+rVV10 without spin, then relaxed each glass's atoms and volume at 0 K. Springs kept the hot anions from pairing. So fast a quench leaves more disorder than a real glass has, and the composition may really crystallise or unmix.", "cells": 6, "density": {"method": "The volume that VASP's r²SCAN+rVV10 gave after the learned potential's quench.", "known_error": "It was 4% from the measured density (root mean square) in 45 oxide glasses and dense films.", "g_per_cm3": 2.89}, "thermal_conductivity": {"method": "Calculated by the harmonic theory of Allen and Feldman, in r²SCAN+rVV10 without spin, by our plane-wave PAW DFT code. That relaxed each cell's atoms again at its volume, to 0.003 eV/Å, and found its force constants by perturbation theory, at 500 eV and Γ. They were interpolated to 4×4×4 wavevectors, with the long-ranged forces of the Born charges. A mode's diffusivity sums its couplings to the others by the heat flux, and we gave that sum's delta function a Gaussian's standard deviation of 1.6 to 1.7 meV, which is four spacings of the lower half of the modes. The modes have Bose–Einstein statistics, and the structure is frozen at every temperature. Anharmonicity, the long free paths of sound waves, any electrons' heat and a film's interfaces are left out.", "known_error": "It usually reads low, and it failed its check on films. For about 55 bulk oxide glasses at room temperature, it gave a median 0.8 of the measured value, and 0.65 to 1.1 for eight in ten. About a quarter of those were measured as diffusivities, which we multiplied by our own heat capacities. For 19 oxide and nitride films the median was 0.8 too, but that range was 0.5 to 1.6, and it predicted the changes between one laboratory's films no better than assuming none. In–Zn and In–Ga–Zn oxides read 0.45 to 0.75, and no oxide of Hf or Zr could be checked. Other temperatures are nearly unchecked, and the cold values can be much lower still, as Si₃N₄'s was at 100 K.", "numerical_tests": "In tests on three to fourteen oxide cells each, other k-points, a higher cutoff or HSE06 moved the value at 300 K by under 2%. Twice the atoms moved Al₂O₃'s by 2%, and SiO₂'s by −1 ± 8%. VASP's force constants, with our own sum, agreed within 3% in two cells.", "cautions": ["Some of these results are doubtful; see the notes after them."], "at_300_k_w_per_m_k": 1.22, "its_standard_error_over_the_cells": 0.03, "by_cell_at_300_k_w_per_m_k": {"1": 1.12, "2": 1.29, "3": 1.24, "4": 1.24, "5": 1.24, "6": 1.16}, "thermal_diffusivity_at_300_k_mm2_per_s": 0.581, "by_temperature_w_per_m_k": {"100 K": 0.478, "150 K": 0.748, "200 K": 0.951, "250 K": 1.1, "300 K": 1.22, "400 K": 1.37, "500 K": 1.46, "600 K": 1.52}, "notes_on_the_results": {"cautions": ["In cells 1, 4, 5 and 6, halving or doubling the Gaussian changes the value at 100 K by 10 to 11%."]}}, "minimum_thermal_conductivity": {"method": "Cahill and Pohl's formula, for comparison, with the speeds of sound from Voigt's averages of VASP's r²SCAN+rVV10 elastic constants. For those a learned potential proposed how the ions follow a strain.", "known_error": "For about 75 oxides and nitrides, the value at 300 K was a median 1.0 times the measured one, and 0.7 to 1.6 for eight in ten. Such cells' Young's moduli average about a fifth under the measured ones, so the speeds are probably a tenth low.", "longitudinal_and_transverse_speeds_km_per_s": [8.39, 4.8], "at_300_k_w_per_m_k": 1.4, "at_high_temperature_w_per_m_k": 1.9}, "thermodynamics": {"method": "Our harmonic sums over the same r²SCAN+rVV10 modes of our DFT code, at constant volume.", "known_error": "They weren't checked against measurements. They leave out anharmonicity, expansion, the glass transition and the configurational entropy.", "heat_capacity_j_per_g_k": {"100 K": 0.207, "150 K": 0.363, "200 K": 0.504, "250 K": 0.623, "300 K": 0.723, "400 K": 0.87, "500 K": 0.966, "600 K": 1.03}, "vibrational_entropy_at_300_k_j_per_k_and_mole_of_atoms": 12.1, "zero_point_energy_mev_per_atom": 102.0}, "vibrations": {"method": "Our sums over the same harmonic r²SCAN+rVV10 modes and Allen–Feldman diffusivities of our DFT code, with the cells pooled. A participation ratio is 1 where all atoms share a mode's energy equally.", "known_error": "They weren't checked against measurements. In four cells of various glasses, VASP's wavenumbers agreed within about 5 cm⁻¹ (root mean square). So small a cell describes the lowest band poorly, and overstates a localised mode's participation ratio.", "columns": ["per cent of the modes", "their mean diffusivity in mm²/s", "per cent of the conductivity at 300 K", "their mean participation ratio at Γ", "per cent of the infrared intensity at Γ, by the Born charges of every cell"], "by_wavenumber_per_cm": {"0 to 100": [2.2, 1.395, 8.8, 0.2, 0.3], "100 to 200": [9.9, 0.797, 21.8, 0.4, 1.2], "200 to 300": [13.0, 0.705, 23.6, 0.45, 2.5], "300 to 400": [13.6, 0.604, 19.0, 0.48, 4.7], "400 to 500": [11.5, 0.484, 11.3, 0.46, 7.1], "500 to 600": [8.9, 0.419, 6.3, 0.41, 7.3], "600 to 700": [8.7, 0.341, 4.1, 0.35, 9.8], "700 to 800": [7.7, 0.224, 1.9, 0.27, 13.6], "800 to 900": [7.6, 0.198, 1.3, 0.21, 18.5], "900 to 1000": [7.0, 0.218, 1.0, 0.18, 17.0], "1000 to 1100": [5.9, 0.24, 0.7, 0.15, 11.9], "1100 to 1200": [3.2, 0.215, 0.3, 0.09, 4.6], "1200 to 1300": [0.7, 0.113, 0.0, 0.03, 1.4], "1300 to 1400": [0.1, 0.038, 0.0, 0.02, 0.2]}}, "dielectric_response": {"method": "Perturbation theory in r²SCAN+rVV10 by our DFT code, on a shifted 2×2×2 mesh, with the ions' part from the harmonic modes at Γ. One soft mode can dominate that part in a cell, so these are medians over every cell.", "known_error": "These weren't themselves checked against measurements. In 356 oxide cells both constants were a median 2% above those of a method in VASP, whose static constant erred by about 25% against measured oxides. That one was 1.6 to 1.8 times too high for five of nine films with much La or Zr, and only 0.4 to 0.6 of the four highest measured constants, those of Nb₂O₅, SrTa₂O₆, LaLuO₃ and a bismuth borate.", "electronic_dielectric_constant": 3.29, "static_dielectric_constant": 7.75, "mean_born_charges_e": {"Al": 2.77, "Ca": 2.5, "N": -2.27, "O": -1.93, "Si": 3.18}}, "run_times": ["r²SCAN+rVV10 relaxation, perturbation theory with a field and Allen–Feldman sums in our DFT code, 6 runs (97 to 102 atoms): 318 to 423 s each on 16 vCPUs (AMD EPYC)."]}